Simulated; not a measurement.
{"formula": "La6RuIr", "space_group": "R-3", "property": "Mössbauer parameters", "of": {"nucleus": "193Ir"}, "method": {"name": "r²SCAN", "program": "dft", "known_error": "These runs use's own PAW data, which differ from the ground state's."}, "notes": ["Spin–orbit coupling is left out, which can move the gradients at and beside Ir. In our tests it moved some heavy elements' by next to nothing, and Bi's in Bi₂Se₃ by over half."], "values": {"sites": {"Ir": {"isomer_shift_mm_per_s": 3.88, "quadrupole_splitting_mm_per_s": 0.1, "Vzz_1e21_V_per_m2": 0.64, "asymmetry": 0, "Vzz_axis": "along c"}}}, "structure": {"cell": {"a": 6.96, "c": 20.196}, "sites": [["La", "18f", -0.0021, 0.329, 0.9176], ["Ru", "3a", 0, 0, 0], ["Ir", "3b", 0, 0, 0.5]], "relaxed_in": "r²SCAN", "starting_structure": "a calculated one from the Alexandria database"}, "ground_state": {"method": "r²SCAN", "program": "dft", "energy_above_hull_meV_per_atom": 58, "magnetic_order": null}, "notes_on_the_results": {"notes": ["The parameters are for atoms at rest. Velocities are for the γ ray of 73 keV. The splitting has the sign of eQVzz, for the ground level's tabulated quadrupole moment Q of +751 mb (Stone, IAEA, INDC(NDS)-0833, 2021).", "At Ir, a coarser mesh of k-points changes the quadrupole splitting by 0.01 mm/s.", "By Löwdin's projections in the DFT code, Ir's d orbitals hold 8.06 electrons, and dxy + dx²−y² − (dxz + dyz)/2 − dz² is +0.01, with z along the axis of Vzz. These counts move charge from anions to cations, so they compare only between sites with like neighbours, and to about 0.03 electron. A positive imbalance makes Vzz more positive, but uneven p orbitals, which aren't counted, often outweigh it.", "The isomer shift is against Ir metal, from the density at the nucleus by a straight line that is fitted to the measured shifts of 7 sites. So few sites make the known error itself unsure, and five of them are complex ions, which we calculated in salts of our own choice."]}, "run_times": {"this_property": ["r²SCAN single point with electric field gradients (8 atoms, 1,600 k-points): 4.4 min on 4 vCPUs (Intel Xeon).", "r²SCAN single point with electric field gradients on a coarser k-mesh as a check (8 atoms, 9×9×9 k-mesh): 54 s on 4 vCPUs (Intel Xeon).", "r²SCAN single point (8 atoms, 7×7×7 k-mesh): 40 s on 4 vCPUs (AMD EPYC).", "Together these used 24 vCPU-minutes."]}}